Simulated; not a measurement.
{"series": "X• + HF → X–F + H (X is the site's own atom), at the dangling bond that H106 leaves in a stack of SiO₂ on relaxed Si₀.₇₅Ge₀.₂₅(001), and in stacks of the same bonding, by the channel's share of Ge", "what_changes": "the channel's share of Ge", "about": "These values are gathered from the members' own records, and the series may have further members that aren't given here. A pair of members is compared in the methods that have both. The methods disagree on it if two put it in opposite orders, each by more than any stated margin, and it's otherwise too close to tell if one is within that margin. Signs are counted likewise. A percentage is null where the mean size is within the margin. Agreement between methods doesn't show that they're right.", "quantities": [{"quantity": "the barrier from the start, in eV", "methods_and_checks": [{"for": ["25%: a dangling bond on Ge, backed by two Si and one Ge, with Si₀.₇₅Ge₀.₂₅"], "about": "Plane-wave PAW DFT, with waves that fade out about a cutoff of 510 eV and end at 561, the one k-point (¼, ¼, ¼) and 0.01 eV of Gaussian smearing. A learned potential proposed each route, and r²SCAN and HSE06 each relaxed its ends and its elastic band, unless a member's note says otherwise. The other hybrids are single points on HSE06's path, and the other functionals on r²SCAN's. Each member has its own lowest route, so the partner atoms can differ, as well as what the series changes. A route has a start and an end. Each is this route's own local minimum, with the reactants or the products side by side, and their lowest form can lie well under it. A site alone was relaxed once from the clean stack's structure, with no search for lower forms. Against 10 measured activation energies of H₂'s reaction with dangling bonds and of the H's loss, with zero-point terms, HSE06 was 0.35 eV off on average (16% of their size). That missed our marks, but beat predicting no change between like cases. The others' mean misses were: HISS 0.36 eV (17%), r²SCAN 0.39 eV (18%). At the Si and Ge of a channel, its barriers counted from H₂ in the gas were on average 0.33 eV too low (21%), and its energies to free an H atom 0.48 eV too high (18%). Some of the measured barriers count from H₂ dissolved in the oxide, which could move that first error by 0.1 eV (6%) either way. Those are all in Si, SiGe, SiC or SiO₂, and no other material's, passivant's or step's energy was checked. On SiO₂ on relaxed Si₀.₇₅Ge₀.₂₅(001): The alloy's order has two planes of pure Si and two of half Ge in turn, which a trend with depth will follow."}, {"for": ["50%: a dangling bond on Ge, backed by two Si and one Ge, with Si₀.₅Ge₀.₅"], "about": "Plane-wave PAW DFT, with waves that fade out about a cutoff of 510 eV and end at 561, the one k-point (¼, ¼, ¼) and 0.01 eV of Gaussian smearing. A learned potential proposed each route, and r²SCAN and HSE06 each relaxed its ends and its elastic band, unless a member's note says otherwise. The other hybrids are single points on HSE06's path, and the other functionals on r²SCAN's. Each member has its own lowest route, so the partner atoms can differ, as well as what the series changes. A route has a start and an end. Each is this route's own local minimum, with the reactants or the products side by side, and their lowest form can lie well under it. A site alone was relaxed once from the clean stack's structure, with no search for lower forms. Against 10 measured activation energies of H₂'s reaction with dangling bonds and of the H's loss, with zero-point terms, HSE06 was 0.35 eV off on average (16% of their size). That missed our marks, but beat predicting no change between like cases. The others' mean misses were: HISS 0.36 eV (17%), r²SCAN 0.39 eV (18%). At the Si and Ge of a channel, its barriers counted from H₂ in the gas were on average 0.33 eV too low (21%), and its energies to free an H atom 0.48 eV too high (18%). Some of the measured barriers count from H₂ dissolved in the oxide, which could move that first error by 0.1 eV (6%) either way. Those are all in Si, SiGe, SiC or SiO₂, and no other material's, passivant's or step's energy was checked."}, {"for": ["75%: a dangling bond on Ge, backed by two Si and one Ge, with Si₀.₂₅Ge₀.₇₅"], "about": "Plane-wave PAW DFT, with waves that fade out about a cutoff of 510 eV and end at 561, the one k-point (¼, ¼, ¼) and 0.01 eV of Gaussian smearing. A learned potential proposed each route, and r²SCAN and HSE06 each relaxed its ends and its elastic band, unless a member's note says otherwise. The other hybrids are single points on HSE06's path, and the other functionals on r²SCAN's. Each member has its own lowest route, so the partner atoms can differ, as well as what the series changes. A route has a start and an end. Each is this route's own local minimum, with the reactants or the products side by side, and their lowest form can lie well under it. A site alone was relaxed once from the clean stack's structure, with no search for lower forms. Against 10 measured activation energies of H₂'s reaction with dangling bonds and of the H's loss, with zero-point terms, HSE06 was 0.35 eV off on average (16% of their size). That missed our marks, but beat predicting no change between like cases. The others' mean misses were: HISS 0.36 eV (17%), r²SCAN 0.39 eV (18%). At the Si and Ge of a channel, its barriers counted from H₂ in the gas were on average 0.33 eV too low (21%), and its energies to free an H atom 0.48 eV too high (18%). Some of the measured barriers count from H₂ dissolved in the oxide, which could move that first error by 0.1 eV (6%) either way. Those are all in Si, SiGe, SiC or SiO₂, and no other material's, passivant's or step's energy was checked. On SiO₂ on relaxed Si₀.₂₅Ge₀.₇₅(001): The alloy's order has two planes of pure Ge and two of half Ge in turn, which a trend with depth will follow."}], "members": [{"member": "25%: a dangling bond on Ge, backed by two Si and one Ge, with Si₀.₇₅Ge₀.₂₅", "note": "In HSE06 and r²SCAN the H that is given off ends bonded to Si90, and not as a free atom. In r²SCAN another route's end, with the products placed otherwise, lies 0.55 eV under this one's, so the barrier from there is that much higher.", "HSE06": 1.39, "HISS": 1.56, "LC-ωPBE": 1.64, "r²SCAN": 1.26, "r²SCAN+rVV10": 1.25, "RPBE": 1.25}, {"member": "50%: a dangling bond on Ge, backed by two Si and one Ge, with Si₀.₅Ge₀.₅", "note": "In HSE06 and r²SCAN the H that is given off ends bonded to Si90, and not as a free atom. In r²SCAN another route's end, with the products placed otherwise, lies 0.38 eV under this one's, so the barrier from there is that much higher.", "HSE06": 1.33, "HISS": 1.53, "LC-ωPBE": 1.62, "r²SCAN": 1.21, "r²SCAN+rVV10": 1.2, "RPBE": 1.15}, {"member": "75%: a dangling bond on Ge, backed by two Si and one Ge, with Si₀.₂₅Ge₀.₇₅", "note": "In HSE06 and r²SCAN the H that is given off ends bonded to Si90, and not as a free atom. In HSE06 and r²SCAN the program warned that an end may lie above its minimum, which would make the barrier from it too low. In r²SCAN another route's end, with the products placed otherwise, lies 0.40 eV under this one's, so the barrier from there is that much higher.", "HSE06": 1.33, "HISS": 1.52, "LC-ωPBE": 1.62, "r²SCAN": 1.19, "r²SCAN+rVV10": 1.17, "RPBE": 1.13}], "agreement": {"margin": 0.05, "all methods": {"on_each_member's_sign": {"agree": 3, "disagree": 0}, "on_each_pair's_order": {"agree": 0, "disagree": 0, "too_close_to_tell": 3}}, "HISS against HSE06": {"on_each_member's_sign": {"agree": 3, "disagree": 0}, "on_each_pair's_order": {"agree": 0, "disagree": 0, "too_close_to_tell": 3}, "mean_difference": 0.187, "mean_absolute_difference_as_percent_of_the_mean_size": 13.8, "mean_absolute_difference_in_changes_between_members_as_percent_of_their_mean_size": null}, "LC-ωPBE against HSE06": {"on_each_member's_sign": {"agree": 3, "disagree": 0}, "on_each_pair's_order": {"agree": 0, "disagree": 0, "too_close_to_tell": 3}, "mean_difference": 0.277, "mean_absolute_difference_as_percent_of_the_mean_size": 20.5, "mean_absolute_difference_in_changes_between_members_as_percent_of_their_mean_size": null}, "r²SCAN against HSE06": {"on_each_member's_sign": {"agree": 3, "disagree": 0}, "on_each_pair's_order": {"agree": 1, "disagree": 0, "too_close_to_tell": 2}, "mean_difference": -0.13, "mean_absolute_difference_as_percent_of_the_mean_size": 9.6, "mean_absolute_difference_in_changes_between_members_as_percent_of_their_mean_size": null}, "r²SCAN+rVV10 against HSE06": {"on_each_member's_sign": {"agree": 3, "disagree": 0}, "on_each_pair's_order": {"agree": 1, "disagree": 0, "too_close_to_tell": 2}, "mean_difference": -0.143, "mean_absolute_difference_as_percent_of_the_mean_size": 10.6, "mean_absolute_difference_in_changes_between_members_as_percent_of_their_mean_size": null}, "RPBE against HSE06": {"on_each_member's_sign": {"agree": 3, "disagree": 0}, "on_each_pair's_order": {"agree": 2, "disagree": 0, "too_close_to_tell": 1}, "mean_difference": -0.173, "mean_absolute_difference_as_percent_of_the_mean_size": 12.8, "mean_absolute_difference_in_changes_between_members_as_percent_of_their_mean_size": null}}}, {"quantity": "the reverse barrier, in eV", "methods_and_checks": [{"for": ["25%: a dangling bond on Ge, backed by two Si and one Ge, with Si₀.₇₅Ge₀.₂₅"], "about": "Plane-wave PAW DFT, with waves that fade out about a cutoff of 510 eV and end at 561, the one k-point (¼, ¼, ¼) and 0.01 eV of Gaussian smearing. A learned potential proposed each route, and r²SCAN and HSE06 each relaxed its ends and its elastic band, unless a member's note says otherwise. The other hybrids are single points on HSE06's path, and the other functionals on r²SCAN's. Each member has its own lowest route, so the partner atoms can differ, as well as what the series changes. A route has a start and an end. Each is this route's own local minimum, with the reactants or the products side by side, and their lowest form can lie well under it. A site alone was relaxed once from the clean stack's structure, with no search for lower forms. Against 10 measured activation energies of H₂'s reaction with dangling bonds and of the H's loss, with zero-point terms, HSE06 was 0.35 eV off on average (16% of their size). That missed our marks, but beat predicting no change between like cases. The others' mean misses were: HISS 0.36 eV (17%), r²SCAN 0.39 eV (18%). At the Si and Ge of a channel, its barriers counted from H₂ in the gas were on average 0.33 eV too low (21%), and its energies to free an H atom 0.48 eV too high (18%). Some of the measured barriers count from H₂ dissolved in the oxide, which could move that first error by 0.1 eV (6%) either way. Those are all in Si, SiGe, SiC or SiO₂, and no other material's, passivant's or step's energy was checked. On SiO₂ on relaxed Si₀.₇₅Ge₀.₂₅(001): The alloy's order has two planes of pure Si and two of half Ge in turn, which a trend with depth will follow."}, {"for": ["50%: a dangling bond on Ge, backed by two Si and one Ge, with Si₀.₅Ge₀.₅"], "about": "Plane-wave PAW DFT, with waves that fade out about a cutoff of 510 eV and end at 561, the one k-point (¼, ¼, ¼) and 0.01 eV of Gaussian smearing. A learned potential proposed each route, and r²SCAN and HSE06 each relaxed its ends and its elastic band, unless a member's note says otherwise. The other hybrids are single points on HSE06's path, and the other functionals on r²SCAN's. Each member has its own lowest route, so the partner atoms can differ, as well as what the series changes. A route has a start and an end. Each is this route's own local minimum, with the reactants or the products side by side, and their lowest form can lie well under it. A site alone was relaxed once from the clean stack's structure, with no search for lower forms. Against 10 measured activation energies of H₂'s reaction with dangling bonds and of the H's loss, with zero-point terms, HSE06 was 0.35 eV off on average (16% of their size). That missed our marks, but beat predicting no change between like cases. The others' mean misses were: HISS 0.36 eV (17%), r²SCAN 0.39 eV (18%). At the Si and Ge of a channel, its barriers counted from H₂ in the gas were on average 0.33 eV too low (21%), and its energies to free an H atom 0.48 eV too high (18%). Some of the measured barriers count from H₂ dissolved in the oxide, which could move that first error by 0.1 eV (6%) either way. Those are all in Si, SiGe, SiC or SiO₂, and no other material's, passivant's or step's energy was checked."}, {"for": ["75%: a dangling bond on Ge, backed by two Si and one Ge, with Si₀.₂₅Ge₀.₇₅"], "about": "Plane-wave PAW DFT, with waves that fade out about a cutoff of 510 eV and end at 561, the one k-point (¼, ¼, ¼) and 0.01 eV of Gaussian smearing. A learned potential proposed each route, and r²SCAN and HSE06 each relaxed its ends and its elastic band, unless a member's note says otherwise. The other hybrids are single points on HSE06's path, and the other functionals on r²SCAN's. Each member has its own lowest route, so the partner atoms can differ, as well as what the series changes. A route has a start and an end. Each is this route's own local minimum, with the reactants or the products side by side, and their lowest form can lie well under it. A site alone was relaxed once from the clean stack's structure, with no search for lower forms. Against 10 measured activation energies of H₂'s reaction with dangling bonds and of the H's loss, with zero-point terms, HSE06 was 0.35 eV off on average (16% of their size). That missed our marks, but beat predicting no change between like cases. The others' mean misses were: HISS 0.36 eV (17%), r²SCAN 0.39 eV (18%). At the Si and Ge of a channel, its barriers counted from H₂ in the gas were on average 0.33 eV too low (21%), and its energies to free an H atom 0.48 eV too high (18%). Some of the measured barriers count from H₂ dissolved in the oxide, which could move that first error by 0.1 eV (6%) either way. Those are all in Si, SiGe, SiC or SiO₂, and no other material's, passivant's or step's energy was checked. On SiO₂ on relaxed Si₀.₂₅Ge₀.₇₅(001): The alloy's order has two planes of pure Ge and two of half Ge in turn, which a trend with depth will follow."}], "members": [{"member": "25%: a dangling bond on Ge, backed by two Si and one Ge, with Si₀.₇₅Ge₀.₂₅", "note": "In HSE06 and r²SCAN the H that is given off ends bonded to Si90, and not as a free atom. In r²SCAN another route's end, with the products placed otherwise, lies 0.55 eV under this one's, so the barrier from there is that much higher.", "HSE06": 0.84, "HISS": 0.98, "LC-ωPBE": 1.09, "r²SCAN": 0.86, "r²SCAN+rVV10": 0.85, "RPBE": 0.73}, {"member": "50%: a dangling bond on Ge, backed by two Si and one Ge, with Si₀.₅Ge₀.₅", "note": "In HSE06 and r²SCAN the H that is given off ends bonded to Si90, and not as a free atom. In r²SCAN another route's end, with the products placed otherwise, lies 0.38 eV under this one's, so the barrier from there is that much higher.", "HSE06": 0.92, "HISS": 1.05, "LC-ωPBE": 1.17, "r²SCAN": 0.95, "r²SCAN+rVV10": 0.93, "RPBE": 0.83}, {"member": "75%: a dangling bond on Ge, backed by two Si and one Ge, with Si₀.₂₅Ge₀.₇₅", "note": "In HSE06 and r²SCAN the H that is given off ends bonded to Si90, and not as a free atom. In HSE06 and r²SCAN the program warned that an end may lie above its minimum, which would make the barrier from it too low. In r²SCAN another route's end, with the products placed otherwise, lies 0.40 eV under this one's, so the barrier from there is that much higher.", "HSE06": 0.93, "HISS": 1.06, "LC-ωPBE": 1.17, "r²SCAN": 0.95, "r²SCAN+rVV10": 0.93, "RPBE": 0.84}], "agreement": {"margin": 0.05, "all methods": {"on_each_member's_sign": {"agree": 3, "disagree": 0}, "on_each_pair's_order": {"agree": 2, "disagree": 0, "too_close_to_tell": 1}}, "HISS against HSE06": {"on_each_member's_sign": {"agree": 3, "disagree": 0}, "on_each_pair's_order": {"agree": 2, "disagree": 0, "too_close_to_tell": 1}, "mean_difference": 0.133, "mean_absolute_difference_as_percent_of_the_mean_size": 14.9, "mean_absolute_difference_in_changes_between_members_as_percent_of_their_mean_size": 11.1}, "LC-ωPBE against HSE06": {"on_each_member's_sign": {"agree": 3, "disagree": 0}, "on_each_pair's_order": {"agree": 2, "disagree": 0, "too_close_to_tell": 1}, "mean_difference": 0.247, "mean_absolute_difference_as_percent_of_the_mean_size": 27.5, "mean_absolute_difference_in_changes_between_members_as_percent_of_their_mean_size": 11.1}, "r²SCAN against HSE06": {"on_each_member's_sign": {"agree": 3, "disagree": 0}, "on_each_pair's_order": {"agree": 2, "disagree": 0, "too_close_to_tell": 1}, "mean_difference": 0.0233, "mean_absolute_difference_as_percent_of_the_mean_size": 2.6, "mean_absolute_difference_in_changes_between_members_as_percent_of_their_mean_size": 11.1}, "r²SCAN+rVV10 against HSE06": {"on_each_member's_sign": {"agree": 3, "disagree": 0}, "on_each_pair's_order": {"agree": 2, "disagree": 0, "too_close_to_tell": 1}, "mean_difference": 0.00667, "mean_absolute_difference_as_percent_of_the_mean_size": 0.7, "mean_absolute_difference_in_changes_between_members_as_percent_of_their_mean_size": 11.1}, "RPBE against HSE06": {"on_each_member's_sign": {"agree": 3, "disagree": 0}, "on_each_pair's_order": {"agree": 2, "disagree": 0, "too_close_to_tell": 1}, "mean_difference": -0.0967, "mean_absolute_difference_as_percent_of_the_mean_size": 10.8, "mean_absolute_difference_in_changes_between_members_as_percent_of_their_mean_size": 22.2}}}, {"quantity": "the reaction energy, in eV", "methods_and_checks": [{"for": ["25%: a dangling bond on Ge, backed by two Si and one Ge, with Si₀.₇₅Ge₀.₂₅"], "about": "Plane-wave PAW DFT, with waves that fade out about a cutoff of 510 eV and end at 561, the one k-point (¼, ¼, ¼) and 0.01 eV of Gaussian smearing. A learned potential proposed each route, and r²SCAN and HSE06 each relaxed its ends and its elastic band, unless a member's note says otherwise. The other hybrids are single points on HSE06's path, and the other functionals on r²SCAN's. Each member has its own lowest route, so the partner atoms can differ, as well as what the series changes. A route has a start and an end. Each is this route's own local minimum, with the reactants or the products side by side, and their lowest form can lie well under it. A site alone was relaxed once from the clean stack's structure, with no search for lower forms. Against 10 measured activation energies of H₂'s reaction with dangling bonds and of the H's loss, with zero-point terms, HSE06 was 0.35 eV off on average (16% of their size). That missed our marks, but beat predicting no change between like cases. The others' mean misses were: HISS 0.36 eV (17%), r²SCAN 0.39 eV (18%). At the Si and Ge of a channel, its barriers counted from H₂ in the gas were on average 0.33 eV too low (21%), and its energies to free an H atom 0.48 eV too high (18%). Some of the measured barriers count from H₂ dissolved in the oxide, which could move that first error by 0.1 eV (6%) either way. Those are all in Si, SiGe, SiC or SiO₂, and no other material's, passivant's or step's energy was checked. On SiO₂ on relaxed Si₀.₇₅Ge₀.₂₅(001): The alloy's order has two planes of pure Si and two of half Ge in turn, which a trend with depth will follow."}, {"for": ["50%: a dangling bond on Ge, backed by two Si and one Ge, with Si₀.₅Ge₀.₅"], "about": "Plane-wave PAW DFT, with waves that fade out about a cutoff of 510 eV and end at 561, the one k-point (¼, ¼, ¼) and 0.01 eV of Gaussian smearing. A learned potential proposed each route, and r²SCAN and HSE06 each relaxed its ends and its elastic band, unless a member's note says otherwise. The other hybrids are single points on HSE06's path, and the other functionals on r²SCAN's. Each member has its own lowest route, so the partner atoms can differ, as well as what the series changes. A route has a start and an end. Each is this route's own local minimum, with the reactants or the products side by side, and their lowest form can lie well under it. A site alone was relaxed once from the clean stack's structure, with no search for lower forms. Against 10 measured activation energies of H₂'s reaction with dangling bonds and of the H's loss, with zero-point terms, HSE06 was 0.35 eV off on average (16% of their size). That missed our marks, but beat predicting no change between like cases. The others' mean misses were: HISS 0.36 eV (17%), r²SCAN 0.39 eV (18%). At the Si and Ge of a channel, its barriers counted from H₂ in the gas were on average 0.33 eV too low (21%), and its energies to free an H atom 0.48 eV too high (18%). Some of the measured barriers count from H₂ dissolved in the oxide, which could move that first error by 0.1 eV (6%) either way. Those are all in Si, SiGe, SiC or SiO₂, and no other material's, passivant's or step's energy was checked."}, {"for": ["75%: a dangling bond on Ge, backed by two Si and one Ge, with Si₀.₂₅Ge₀.₇₅"], "about": "Plane-wave PAW DFT, with waves that fade out about a cutoff of 510 eV and end at 561, the one k-point (¼, ¼, ¼) and 0.01 eV of Gaussian smearing. A learned potential proposed each route, and r²SCAN and HSE06 each relaxed its ends and its elastic band, unless a member's note says otherwise. The other hybrids are single points on HSE06's path, and the other functionals on r²SCAN's. Each member has its own lowest route, so the partner atoms can differ, as well as what the series changes. A route has a start and an end. Each is this route's own local minimum, with the reactants or the products side by side, and their lowest form can lie well under it. A site alone was relaxed once from the clean stack's structure, with no search for lower forms. Against 10 measured activation energies of H₂'s reaction with dangling bonds and of the H's loss, with zero-point terms, HSE06 was 0.35 eV off on average (16% of their size). That missed our marks, but beat predicting no change between like cases. The others' mean misses were: HISS 0.36 eV (17%), r²SCAN 0.39 eV (18%). At the Si and Ge of a channel, its barriers counted from H₂ in the gas were on average 0.33 eV too low (21%), and its energies to free an H atom 0.48 eV too high (18%). Some of the measured barriers count from H₂ dissolved in the oxide, which could move that first error by 0.1 eV (6%) either way. Those are all in Si, SiGe, SiC or SiO₂, and no other material's, passivant's or step's energy was checked. On SiO₂ on relaxed Si₀.₂₅Ge₀.₇₅(001): The alloy's order has two planes of pure Ge and two of half Ge in turn, which a trend with depth will follow."}], "members": [{"member": "25%: a dangling bond on Ge, backed by two Si and one Ge, with Si₀.₇₅Ge₀.₂₅", "note": "In HSE06 and r²SCAN the H that is given off ends bonded to Si90, and not as a free atom. In r²SCAN another route's end, with the products placed otherwise, lies 0.55 eV under this one's, so the barrier from there is that much higher.", "HSE06": 0.55, "HISS": 0.58, "LC-ωPBE": 0.55, "r²SCAN": 0.39, "r²SCAN+rVV10": 0.4, "RPBE": 0.51}, {"member": "50%: a dangling bond on Ge, backed by two Si and one Ge, with Si₀.₅Ge₀.₅", "note": "In HSE06 and r²SCAN the H that is given off ends bonded to Si90, and not as a free atom. In r²SCAN another route's end, with the products placed otherwise, lies 0.38 eV under this one's, so the barrier from there is that much higher.", "HSE06": 0.41, "HISS": 0.48, "LC-ωPBE": 0.45, "r²SCAN": 0.27, "r²SCAN+rVV10": 0.27, "RPBE": 0.32}, {"member": "75%: a dangling bond on Ge, backed by two Si and one Ge, with Si₀.₂₅Ge₀.₇₅", "note": "In HSE06 and r²SCAN the H that is given off ends bonded to Si90, and not as a free atom. In HSE06 and r²SCAN the program warned that an end may lie above its minimum, which would make the barrier from it too low. In r²SCAN another route's end, with the products placed otherwise, lies 0.40 eV under this one's, so the barrier from there is that much higher.", "HSE06": 0.4, "HISS": 0.46, "LC-ωPBE": 0.45, "r²SCAN": 0.24, "r²SCAN+rVV10": 0.24, "RPBE": 0.3}], "agreement": {"margin": 0.05, "all methods": {"on_each_member's_sign": {"agree": 3, "disagree": 0}, "on_each_pair's_order": {"agree": 2, "disagree": 0, "too_close_to_tell": 1}}, "HISS against HSE06": {"on_each_member's_sign": {"agree": 3, "disagree": 0}, "on_each_pair's_order": {"agree": 2, "disagree": 0, "too_close_to_tell": 1}, "mean_difference": 0.0533, "mean_absolute_difference_as_percent_of_the_mean_size": 11.8, "mean_absolute_difference_in_changes_between_members_as_percent_of_their_mean_size": 26.7}, "LC-ωPBE against HSE06": {"on_each_member's_sign": {"agree": 3, "disagree": 0}, "on_each_pair's_order": {"agree": 2, "disagree": 0, "too_close_to_tell": 1}, "mean_difference": 0.03, "mean_absolute_difference_as_percent_of_the_mean_size": 6.6, "mean_absolute_difference_in_changes_between_members_as_percent_of_their_mean_size": 33.3}, "r²SCAN against HSE06": {"on_each_member's_sign": {"agree": 3, "disagree": 0}, "on_each_pair's_order": {"agree": 2, "disagree": 0, "too_close_to_tell": 1}, "mean_difference": -0.153, "mean_absolute_difference_as_percent_of_the_mean_size": 33.8, "mean_absolute_difference_in_changes_between_members_as_percent_of_their_mean_size": 13.3}, "r²SCAN+rVV10 against HSE06": {"on_each_member's_sign": {"agree": 3, "disagree": 0}, "on_each_pair's_order": {"agree": 2, "disagree": 0, "too_close_to_tell": 1}, "mean_difference": -0.15, "mean_absolute_difference_as_percent_of_the_mean_size": 33.1, "mean_absolute_difference_in_changes_between_members_as_percent_of_their_mean_size": 13.3}, "RPBE against HSE06": {"on_each_member's_sign": {"agree": 3, "disagree": 0}, "on_each_pair's_order": {"agree": 2, "disagree": 0, "too_close_to_tell": 1}, "mean_difference": -0.0767, "mean_absolute_difference_as_percent_of_the_mean_size": 16.9, "mean_absolute_difference_in_changes_between_members_as_percent_of_their_mean_size": 40.0}}}, {"quantity": "the top's height over the separated reactants, with the site neutral, any molecule in the gas and any carrier at the band edge of the material that each member names, in eV", "methods_and_checks": [{"for": ["25%: a dangling bond on Ge, backed by two Si and one Ge, with Si₀.₇₅Ge₀.₂₅"], "about": "Plane-wave PAW DFT, with waves that fade out about a cutoff of 510 eV and end at 561, the one k-point (¼, ¼, ¼) and 0.01 eV of Gaussian smearing. A learned potential proposed each route, and r²SCAN and HSE06 each relaxed its ends and its elastic band, unless a member's note says otherwise. The other hybrids are single points on HSE06's path, and the other functionals on r²SCAN's. Each member has its own lowest route, so the partner atoms can differ, as well as what the series changes. A route has a start and an end. Each is this route's own local minimum, with the reactants or the products side by side, and their lowest form can lie well under it. A site alone was relaxed once from the clean stack's structure, with no search for lower forms. Against 10 measured activation energies of H₂'s reaction with dangling bonds and of the H's loss, with zero-point terms, HSE06 was 0.35 eV off on average (16% of their size). That missed our marks, but beat predicting no change between like cases. The others' mean misses were: HISS 0.36 eV (17%), r²SCAN 0.39 eV (18%). At the Si and Ge of a channel, its barriers counted from H₂ in the gas were on average 0.33 eV too low (21%), and its energies to free an H atom 0.48 eV too high (18%). Some of the measured barriers count from H₂ dissolved in the oxide, which could move that first error by 0.1 eV (6%) either way. Those are all in Si, SiGe, SiC or SiO₂, and no other material's, passivant's or step's energy was checked. On SiO₂ on relaxed Si₀.₇₅Ge₀.₂₅(001): The alloy's order has two planes of pure Si and two of half Ge in turn, which a trend with depth will follow."}, {"for": ["50%: a dangling bond on Ge, backed by two Si and one Ge, with Si₀.₅Ge₀.₅"], "about": "Plane-wave PAW DFT, with waves that fade out about a cutoff of 510 eV and end at 561, the one k-point (¼, ¼, ¼) and 0.01 eV of Gaussian smearing. A learned potential proposed each route, and r²SCAN and HSE06 each relaxed its ends and its elastic band, unless a member's note says otherwise. The other hybrids are single points on HSE06's path, and the other functionals on r²SCAN's. Each member has its own lowest route, so the partner atoms can differ, as well as what the series changes. A route has a start and an end. Each is this route's own local minimum, with the reactants or the products side by side, and their lowest form can lie well under it. A site alone was relaxed once from the clean stack's structure, with no search for lower forms. Against 10 measured activation energies of H₂'s reaction with dangling bonds and of the H's loss, with zero-point terms, HSE06 was 0.35 eV off on average (16% of their size). That missed our marks, but beat predicting no change between like cases. The others' mean misses were: HISS 0.36 eV (17%), r²SCAN 0.39 eV (18%). At the Si and Ge of a channel, its barriers counted from H₂ in the gas were on average 0.33 eV too low (21%), and its energies to free an H atom 0.48 eV too high (18%). Some of the measured barriers count from H₂ dissolved in the oxide, which could move that first error by 0.1 eV (6%) either way. Those are all in Si, SiGe, SiC or SiO₂, and no other material's, passivant's or step's energy was checked."}, {"for": ["75%: a dangling bond on Ge, backed by two Si and one Ge, with Si₀.₂₅Ge₀.₇₅"], "about": "Plane-wave PAW DFT, with waves that fade out about a cutoff of 510 eV and end at 561, the one k-point (¼, ¼, ¼) and 0.01 eV of Gaussian smearing. A learned potential proposed each route, and r²SCAN and HSE06 each relaxed its ends and its elastic band, unless a member's note says otherwise. The other hybrids are single points on HSE06's path, and the other functionals on r²SCAN's. Each member has its own lowest route, so the partner atoms can differ, as well as what the series changes. A route has a start and an end. Each is this route's own local minimum, with the reactants or the products side by side, and their lowest form can lie well under it. A site alone was relaxed once from the clean stack's structure, with no search for lower forms. Against 10 measured activation energies of H₂'s reaction with dangling bonds and of the H's loss, with zero-point terms, HSE06 was 0.35 eV off on average (16% of their size). That missed our marks, but beat predicting no change between like cases. The others' mean misses were: HISS 0.36 eV (17%), r²SCAN 0.39 eV (18%). At the Si and Ge of a channel, its barriers counted from H₂ in the gas were on average 0.33 eV too low (21%), and its energies to free an H atom 0.48 eV too high (18%). Some of the measured barriers count from H₂ dissolved in the oxide, which could move that first error by 0.1 eV (6%) either way. Those are all in Si, SiGe, SiC or SiO₂, and no other material's, passivant's or step's energy was checked. On SiO₂ on relaxed Si₀.₂₅Ge₀.₇₅(001): The alloy's order has two planes of pure Ge and two of half Ge in turn, which a trend with depth will follow."}], "members": [{"member": "25%: a dangling bond on Ge, backed by two Si and one Ge, with Si₀.₇₅Ge₀.₂₅", "note": "In HSE06 and r²SCAN the H that is given off ends bonded to Si90, and not as a free atom. In r²SCAN another route's end, with the products placed otherwise, lies 0.55 eV under this one's, so the barrier from there is that much higher.", "HSE06": 1.34, "HISS": 1.49, "LC-ωPBE": 1.62, "r²SCAN": 1.04, "r²SCAN+rVV10": 0.88, "RPBE": 1.41}, {"member": "50%: a dangling bond on Ge, backed by two Si and one Ge, with Si₀.₅Ge₀.₅", "note": "In HSE06 and r²SCAN the H that is given off ends bonded to Si90, and not as a free atom. In r²SCAN another route's end, with the products placed otherwise, lies 0.38 eV under this one's, so the barrier from there is that much higher.", "HSE06": 1.25, "HISS": 1.4, "LC-ωPBE": 1.54, "r²SCAN": 0.97, "r²SCAN+rVV10": 0.81, "RPBE": 1.32}, {"member": "75%: a dangling bond on Ge, backed by two Si and one Ge, with Si₀.₂₅Ge₀.₇₅", "note": "In HSE06 and r²SCAN the H that is given off ends bonded to Si90, and not as a free atom. In HSE06 and r²SCAN the program warned that an end may lie above its minimum, which would make the barrier from it too low. In r²SCAN another route's end, with the products placed otherwise, lies 0.40 eV under this one's, so the barrier from there is that much higher.", "HSE06": 1.25, "HISS": 1.4, "LC-ωPBE": 1.54, "r²SCAN": 0.96, "r²SCAN+rVV10": 0.8, "RPBE": 1.29}], "agreement": {"margin": 0.05, "all methods": {"on_each_member's_sign": {"agree": 3, "disagree": 0}, "on_each_pair's_order": {"agree": 2, "disagree": 0, "too_close_to_tell": 1}}, "HISS against HSE06": {"on_each_member's_sign": {"agree": 3, "disagree": 0}, "on_each_pair's_order": {"agree": 2, "disagree": 0, "too_close_to_tell": 1}, "mean_difference": 0.15, "mean_absolute_difference_as_percent_of_the_mean_size": 11.7, "mean_absolute_difference_in_changes_between_members_as_percent_of_their_mean_size": 0.0}, "LC-ωPBE against HSE06": {"on_each_member's_sign": {"agree": 3, "disagree": 0}, "on_each_pair's_order": {"agree": 2, "disagree": 0, "too_close_to_tell": 1}, "mean_difference": 0.287, "mean_absolute_difference_as_percent_of_the_mean_size": 22.4, "mean_absolute_difference_in_changes_between_members_as_percent_of_their_mean_size": 11.1}, "r²SCAN against HSE06": {"on_each_member's_sign": {"agree": 3, "disagree": 0}, "on_each_pair's_order": {"agree": 2, "disagree": 0, "too_close_to_tell": 1}, "mean_difference": -0.29, "mean_absolute_difference_as_percent_of_the_mean_size": 22.7, "mean_absolute_difference_in_changes_between_members_as_percent_of_their_mean_size": 22.2}, "r²SCAN+rVV10 against HSE06": {"on_each_member's_sign": {"agree": 3, "disagree": 0}, "on_each_pair's_order": {"agree": 2, "disagree": 0, "too_close_to_tell": 1}, "mean_difference": -0.45, "mean_absolute_difference_as_percent_of_the_mean_size": 35.2, "mean_absolute_difference_in_changes_between_members_as_percent_of_their_mean_size": 22.2}, "RPBE against HSE06": {"on_each_member's_sign": {"agree": 3, "disagree": 0}, "on_each_pair's_order": {"agree": 2, "disagree": 0, "too_close_to_tell": 1}, "mean_difference": 0.06, "mean_absolute_difference_as_percent_of_the_mean_size": 4.7, "mean_absolute_difference_in_changes_between_members_as_percent_of_their_mean_size": 33.3}}}, {"quantity": "the reaction energy between the separated reactants and products, in eV", "methods_and_checks": [{"for": ["25%: a dangling bond on Ge, backed by two Si and one Ge, with Si₀.₇₅Ge₀.₂₅"], "about": "Plane-wave PAW DFT, with waves that fade out about a cutoff of 510 eV and end at 561, the one k-point (¼, ¼, ¼) and 0.01 eV of Gaussian smearing. A learned potential proposed each route, and r²SCAN and HSE06 each relaxed its ends and its elastic band, unless a member's note says otherwise. The other hybrids are single points on HSE06's path, and the other functionals on r²SCAN's. Each member has its own lowest route, so the partner atoms can differ, as well as what the series changes. A route has a start and an end. Each is this route's own local minimum, with the reactants or the products side by side, and their lowest form can lie well under it. A site alone was relaxed once from the clean stack's structure, with no search for lower forms. Against 10 measured activation energies of H₂'s reaction with dangling bonds and of the H's loss, with zero-point terms, HSE06 was 0.35 eV off on average (16% of their size). That missed our marks, but beat predicting no change between like cases. The others' mean misses were: HISS 0.36 eV (17%), r²SCAN 0.39 eV (18%). At the Si and Ge of a channel, its barriers counted from H₂ in the gas were on average 0.33 eV too low (21%), and its energies to free an H atom 0.48 eV too high (18%). Some of the measured barriers count from H₂ dissolved in the oxide, which could move that first error by 0.1 eV (6%) either way. Those are all in Si, SiGe, SiC or SiO₂, and no other material's, passivant's or step's energy was checked. On SiO₂ on relaxed Si₀.₇₅Ge₀.₂₅(001): The alloy's order has two planes of pure Si and two of half Ge in turn, which a trend with depth will follow."}, {"for": ["50%: a dangling bond on Ge, backed by two Si and one Ge, with Si₀.₅Ge₀.₅"], "about": "Plane-wave PAW DFT, with waves that fade out about a cutoff of 510 eV and end at 561, the one k-point (¼, ¼, ¼) and 0.01 eV of Gaussian smearing. A learned potential proposed each route, and r²SCAN and HSE06 each relaxed its ends and its elastic band, unless a member's note says otherwise. The other hybrids are single points on HSE06's path, and the other functionals on r²SCAN's. Each member has its own lowest route, so the partner atoms can differ, as well as what the series changes. A route has a start and an end. Each is this route's own local minimum, with the reactants or the products side by side, and their lowest form can lie well under it. A site alone was relaxed once from the clean stack's structure, with no search for lower forms. Against 10 measured activation energies of H₂'s reaction with dangling bonds and of the H's loss, with zero-point terms, HSE06 was 0.35 eV off on average (16% of their size). That missed our marks, but beat predicting no change between like cases. The others' mean misses were: HISS 0.36 eV (17%), r²SCAN 0.39 eV (18%). At the Si and Ge of a channel, its barriers counted from H₂ in the gas were on average 0.33 eV too low (21%), and its energies to free an H atom 0.48 eV too high (18%). Some of the measured barriers count from H₂ dissolved in the oxide, which could move that first error by 0.1 eV (6%) either way. Those are all in Si, SiGe, SiC or SiO₂, and no other material's, passivant's or step's energy was checked."}, {"for": ["75%: a dangling bond on Ge, backed by two Si and one Ge, with Si₀.₂₅Ge₀.₇₅"], "about": "Plane-wave PAW DFT, with waves that fade out about a cutoff of 510 eV and end at 561, the one k-point (¼, ¼, ¼) and 0.01 eV of Gaussian smearing. A learned potential proposed each route, and r²SCAN and HSE06 each relaxed its ends and its elastic band, unless a member's note says otherwise. The other hybrids are single points on HSE06's path, and the other functionals on r²SCAN's. Each member has its own lowest route, so the partner atoms can differ, as well as what the series changes. A route has a start and an end. Each is this route's own local minimum, with the reactants or the products side by side, and their lowest form can lie well under it. A site alone was relaxed once from the clean stack's structure, with no search for lower forms. Against 10 measured activation energies of H₂'s reaction with dangling bonds and of the H's loss, with zero-point terms, HSE06 was 0.35 eV off on average (16% of their size). That missed our marks, but beat predicting no change between like cases. The others' mean misses were: HISS 0.36 eV (17%), r²SCAN 0.39 eV (18%). At the Si and Ge of a channel, its barriers counted from H₂ in the gas were on average 0.33 eV too low (21%), and its energies to free an H atom 0.48 eV too high (18%). Some of the measured barriers count from H₂ dissolved in the oxide, which could move that first error by 0.1 eV (6%) either way. Those are all in Si, SiGe, SiC or SiO₂, and no other material's, passivant's or step's energy was checked. On SiO₂ on relaxed Si₀.₂₅Ge₀.₇₅(001): The alloy's order has two planes of pure Ge and two of half Ge in turn, which a trend with depth will follow."}], "members": [{"member": "25%: a dangling bond on Ge, backed by two Si and one Ge, with Si₀.₇₅Ge₀.₂₅", "note": "In HSE06 and r²SCAN the H that is given off ends bonded to Si90, and not as a free atom. In r²SCAN another route's end, with the products placed otherwise, lies 0.55 eV under this one's, so the barrier from there is that much higher.", "HSE06": 1.1, "HISS": 1.02, "LC-ωPBE": 0.92, "r²SCAN": 0.98, "r²SCAN+rVV10": 0.9, "RPBE": 1.3}, {"member": "50%: a dangling bond on Ge, backed by two Si and one Ge, with Si₀.₅Ge₀.₅", "note": "In HSE06 and r²SCAN the H that is given off ends bonded to Si90, and not as a free atom. In r²SCAN another route's end, with the products placed otherwise, lies 0.38 eV under this one's, so the barrier from there is that much higher.", "HSE06": 1.1, "HISS": 1.02, "LC-ωPBE": 0.91, "r²SCAN": 0.98, "r²SCAN+rVV10": 0.9, "RPBE": 1.3}, {"member": "75%: a dangling bond on Ge, backed by two Si and one Ge, with Si₀.₂₅Ge₀.₇₅", "note": "In HSE06 and r²SCAN the H that is given off ends bonded to Si90, and not as a free atom. In HSE06 and r²SCAN the program warned that an end may lie above its minimum, which would make the barrier from it too low. In r²SCAN another route's end, with the products placed otherwise, lies 0.40 eV under this one's, so the barrier from there is that much higher.", "HSE06": 1.09, "HISS": 1.02, "LC-ωPBE": 0.91, "r²SCAN": 0.98, "r²SCAN+rVV10": 0.9, "RPBE": 1.27}], "agreement": {"margin": 0.05, "all methods": {"on_each_member's_sign": {"agree": 3, "disagree": 0}, "on_each_pair's_order": {"agree": 0, "disagree": 0, "too_close_to_tell": 3}}, "HISS against HSE06": {"on_each_member's_sign": {"agree": 3, "disagree": 0}, "on_each_pair's_order": {"agree": 0, "disagree": 0, "too_close_to_tell": 3}, "mean_difference": -0.0767, "mean_absolute_difference_as_percent_of_the_mean_size": 7.0, "mean_absolute_difference_in_changes_between_members_as_percent_of_their_mean_size": null}, "LC-ωPBE against HSE06": {"on_each_member's_sign": {"agree": 3, "disagree": 0}, "on_each_pair's_order": {"agree": 0, "disagree": 0, "too_close_to_tell": 3}, "mean_difference": -0.183, "mean_absolute_difference_as_percent_of_the_mean_size": 16.7, "mean_absolute_difference_in_changes_between_members_as_percent_of_their_mean_size": null}, "r²SCAN against HSE06": {"on_each_member's_sign": {"agree": 3, "disagree": 0}, "on_each_pair's_order": {"agree": 0, "disagree": 0, "too_close_to_tell": 3}, "mean_difference": -0.117, "mean_absolute_difference_as_percent_of_the_mean_size": 10.6, "mean_absolute_difference_in_changes_between_members_as_percent_of_their_mean_size": null}, "r²SCAN+rVV10 against HSE06": {"on_each_member's_sign": {"agree": 3, "disagree": 0}, "on_each_pair's_order": {"agree": 0, "disagree": 0, "too_close_to_tell": 3}, "mean_difference": -0.197, "mean_absolute_difference_as_percent_of_the_mean_size": 17.9, "mean_absolute_difference_in_changes_between_members_as_percent_of_their_mean_size": null}, "RPBE against HSE06": {"on_each_member's_sign": {"agree": 3, "disagree": 0}, "on_each_pair's_order": {"agree": 0, "disagree": 0, "too_close_to_tell": 3}, "mean_difference": 0.193, "mean_absolute_difference_as_percent_of_the_mean_size": 17.6, "mean_absolute_difference_in_changes_between_members_as_percent_of_their_mean_size": null}}}]}